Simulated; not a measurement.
{"formula": "BaAu2Sb2", "space_group": "P2_1/m", "property": "surface energy and work function", "of": {"face": "(0 0 1)", "terminations": ["Ba, with Sb at 1.32 Å beneath it as cut", "Au, with 2 Sb at 1.43 Å beneath it as cut"]}, "method": {"name": "r²SCAN+rVV10 on a slab", "program": "dft", "known_error": "In our r²SCAN tests, work functions were 0.2 eV too low on average and up to 0.7 (37 faces of 16 crystals), and five elements' mean surface energies within 21% of measurement; compounds' are untested."}, "notes": ["The surface stress is rough: in our test on one face of a metal, it went from 0.8 to 1.9 N/m with the mesh and the thickness.", "The cut breaks 16.7 Ba–Au (3.70 to 3.75 Å), 16.7 Ba–Sb (3.70 to 3.75 Å) and 4.2 Au–Sb (2.71 Å) bonds per nm², for the two new faces together.", "The slab's two sides differ, so its energy and stress are their means, and any pair of numbers is in the order of the terminations.", "The slab is bare and stoichiometric. A learned potential (PET-OMat) chose its cut and starting positions, from which r²SCAN+rVV10 relaxed it, with its middle held. A reconstruction may have been missed, and no other thickness was tried.", "The values leave out spin–orbit coupling."], "structure": {"cell": {"a": 4.938, "b": 4.844, "c": 10.983, "beta": 90.99}, "sites": [["Ba", "2e", 0.2392, 0.25, 0.2442], ["Au", "2e", 0.2488, 0.25, 0.6301], ["Au", "2e", 0.8093, 0.25, 0.0019], ["Sb", "2e", 0.3029, 0.25, 0.8764], ["Sb", "2e", 0.7478, 0.25, 0.5007]], "relaxed_in": "r²SCAN+rVV10", "starting_structure": "a calculated one from the Materials Project", "slab": {"atoms": 10, "thickness_A": 11.0, "surface_cell": {"a": 4.84, "b": 4.94, "gamma": 90.0}}}, "values": {"mean_surface_energy_J_per_m2": 0.87, "work_function_eV": [2.31, 4.49], "mean_tensile_surface_stress_averaged_over_directions_N_per_m": -0.2, "outer_atoms_move_out_from_slab_middle_A": [{"Ba": -0.3}, {"Au": -0.34}]}, "ground_state": {"method": "r²SCAN+rVV10", "program": "dft", "energy_above_hull_meV_per_atom": 0, "magnetic_order": "none"}, "notes_on_the_results": {"notes": ["Another cut of this face gives 0.86 J/m²."]}, "run_times": {"this_property": ["The learned potential PET-OMat, first guess at the structure, which DFT may not use (10 atoms): 17 s on 4 vCPUs (AMD EPYC).", "The learned potential PET-OMat, screening and relaxations of candidate slabs, 3 runs (at most 112 atoms): from 35 s (1 face) to 6.6 min (15 faces) on 16 vCPUs, summing to 8.0 min.", "r²SCAN+rVV10 relaxation in a fixed cell, 5 runs (cell with vacuum): from 29 s (10 atoms, 64 k-points, 5 steps) to 2.1 min (40 atoms, 18 k-points, 7 steps) on 16 vCPUs (AMD EPYC), summing to 6.1 min.", "r²SCAN+rVV10 single point, 9 runs: from 25 s (10 atoms, 132 k-points, cell with vacuum) to 91 s (40 atoms, 40 k-points, cell with vacuum) on 16 vCPUs (AMD EPYC), summing to 7.2 min.", "Together these used 5.7 vCPU-hours.", "These runs were for 5 cuts of its faces together."]}}